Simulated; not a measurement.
{"material": "amorphous SiO₂/largely crystalline HfO₂ with an oxide layer of 75% Ti and 25% Y", "family": "dipole layers between amorphous silica and largely crystalline hafnia", "design": {"dopant": "Ti", "codopant": "Y", "share": 25}, "added_cations_1e14_per_cm2": {"Ti": 5.44, "Y": 1.81}, "method": "Learned potentials made this structure. NEP89 quenched the two films, and PET-MAD relaxed them, and then, with every mass set to 25 u, melted the middle of the stack at 5000 K, held it at 3200 K for 4.5 ps, cooled it to 1400 K in 9 ps and then to 100 K, and relaxed it. r²SCAN at 500 eV (PAW, Γ point, dipole correction) then relaxed it for up to 12 steps, towards 0.12 eV/Å. Atoms tagged 0 stayed where the potentials put them, and those tagged 2 moved as one body. The undoped stacks' and crystalline oxides' values were calculated beforehand in the DFT code, with the same PAW files. A threshold shift is the vacuum step of a blank, which is the same stack with a layer of HfO₂, less this stack's.", "check_against_measurements": "This method missed its check: for six elements, differences between mean shifts were 0.32 V off, where 0.25 was allowed and predicting no change gives 0.44. That supports a large change's direction, and not its size. The other quantities are unchecked. Measured with Ti alone, in other stacks: about +0.25 V for 1 nm of its oxide (Maeng et al., Applied Physics Letters 96, 082905, 2010). Measured with Y alone, in other stacks: −0.14 V for 0.1 nm of its oxide, and −0.22 V for 0.7 nm (Zheng et al., IEEE Transactions on Electron Devices, 2022).", "limits": "There is no silicon channel, gate metal or fixed charge, and the layer was put at the interface by hand. The potentials have no explicit long-range electrostatics. PET-MAD's energies favour large dipoles more than r²SCAN's do, so it probably exaggerates differences between layers. The slab's free faces can set its gap. The melt's height is fixed by an assumed volume for each oxide, which the added thickness mostly repeats.", "note": "This is one small glass. Its step scatters from glass to glass by 0.6 to 1.2 V, depending on the layer, so only the mean of many is a prediction. A state's shares are as the DFT code divides it among the atoms, and another division would give other shares.", "zero_of_the_shifts": "The blank only adds HfO₂ to HfO₂, which should shift nothing, yet its vacuum step lies 0.26 ± 0.05 V from that of the stack with no layer, for an unknown cause. So the zero of these shifts is unsure by about that much, and those from the blank were mostly more negative than the measured ones. This layer's mean shift is negative from the blank and positive from the stack with no layer, so the calculation doesn't show which way it moves a threshold.", "threshold_shift_of_all_cells_V": {"mean": -0.105, "standard_error": 0.063, "cells": 127, "mean_from_the_stack_with_no_layer": 0.158}, "r2SCAN": {"vacuum_step_hafnia_less_silica_eV": -0.663, "slab_gap_eV": 2.907, "highest_filled_state_shares": {"Si": 0.0, "O": 0.95, "Hf": 0.05, "Ti": 0.0, "Y": 0.0}, "lowest_empty_state_shares": {"Si": 0.01, "O": 0.18, "Hf": 0.0, "Ti": 0.8, "Y": 0.0}, "threshold_shift_V": -1.121, "largest_force_left_eV_per_angstrom": 0.108, "dopants": {"Ti": {"effective_coordination_number": 4.22, "oxygen_bond_angstrom": 1.852, "share_of_its_oxygens_on_Si": 0.39, "share_of_its_oxygens_on_Hf": 0.39}, "Y": {"effective_coordination_number": 6.65, "oxygen_bond_angstrom": 2.313, "share_of_its_oxygens_on_Si": 0.5, "share_of_its_oxygens_on_Hf": 0.29}}, "Si_O_Si_bridges": 39, "oxygens_on_one_Si": 17, "O_O_bonds": 0}, "structure_from_the_learned_potentials": {"cell_angstrom": [10.5, 10.5, 29.0], "elements": "Si Si Si O O Si O Si O O O O O Si O Si O Si O O O Si O O Si O O O O O Si Si Si O Si Si O Si O O O O Si O Si O O O O O Si Si O O O Si Si O O O Si O O Si O O O O O O O O O O Hf O Hf Hf Hf O O Hf O O O O O O Hf Hf O Hf Hf O O Hf Hf O O Hf Hf Hf O O O Hf O Hf O Hf Hf O O O O O Hf O O Hf O O O O O O O O O O Hf O O O O O Hf O O Hf O O O Hf Ti O O O O Ti O Ti O O O O Y Y Ti O O O O Ti O O Ti", "tags": "01111111100001010101110111110010001100111110011111000000000100001001011121112222112112211221212212122121211122121112112211112121121122212122222111111111111111111111111", "positions_angstrom": [[6.223, 4.49, 6.498], [6.162, 4.544, 9.548], [8.971, 2.114, 10.812], [2.951, 3.048, 11.043], [0.659, 6.468, 15.738], [0.903, 5.625, 10.901], [0.945, 4.761, 9.546], [9.754, 6.439, 16.53], [7.982, 4.599, 14.033], [4.187, 0.811, 5.848], [7.568, 8.087, 5.949], [6.368, 3.982, 8.026], [7.666, 4.291, 5.75], [3.512, 7.275, 11.508], [9.73, 7.758, 7.43], [3.441, 1.574, 11.563], [4.166, 2.169, 8.042], [6.529, 1.49, 16.51], [9.373, 4.705, 7.685], [4.296, 0.859, 10.377], [10.354, 3.164, 14.674], [0.605, 0.342, 12.162], [4.89, 8.663, 6.303], [3.561, 3.587, 16.723], [0.982, 10.347, 15.06], [6.856, 6.01, 9.984], [6.711, 9.058, 10.476], [8.618, 2.939, 12.179], [3.679, 10.112, 8.141], [10.27, 10.38, 7.158], [7.28, 10.262, 9.467], [9.988, 9.17, 8.172], [6.169, 7.696, 6.758], [6.127, 0.39, 8.323], [6.26, 7.549, 9.932], [3.735, 4.451, 10.961], [9.416, 6.224, 5.401], [9.2, 7.764, 5.896], [9.348, 3.194, 9.693], [2.615, 5.774, 11.08], [3.671, 7.056, 13.053], [0.397, 7.088, 10.504], [1.081, 8.551, 10.355], [8.571, 9.499, 8.849], [10.389, 3.931, 8.697], [4.824, 7.345, 10.629], [7.876, 1.005, 10.343], [6.511, 3.457, 10.648], [2.59, 8.431, 10.895], [4.473, 1.721, 12.796], [9.216, 4.729, 6.054], [3.746, 9.859, 6.521], [6.428, 7.874, 8.382], [5.076, 3.48, 5.893], [2.205, 9.547, 5.981], [0.645, 10.102, 5.825], [0.906, 2.618, 6.155], [0.977, 9.071, 8.792], [0.717, 1.18, 5.353], [4.511, 4.768, 9.607], [3.995, 2.358, 6.422], [5.842, 6.102, 6.46], [2.51, 2.918, 6.03], [4.596, 0.791, 8.804], [2.193, 0.686, 12.036], [0.59, 2.769, 7.775], [10.373, 3.712, 5.479], [0.272, 9.462, 11.387], [10.183, 8.895, 5.13], [5.294, 1.034, 15.568], [6.933, 3.053, 16.351], [5.697, 9.15, 13.882], [9.792, 4.657, 22.048], [2.31, 8.636, 17.848], [4.135, 4.663, 18.274], [2.624, 6.09, 18.061], [1.043, 0.522, 22.341], [6.292, 8.431, 23.438], [2.788, 3.184, 23.44], [6.292, 9.904, 22.049], [4.434, 5.939, 20.124], [9.594, 1.952, 19.768], [6.292, 1.932, 21.855], [1.096, 0.931, 20.172], [7.981, 0.738, 16.412], [4.54, 1.888, 23.813], [1.042, 1.892, 23.813], [1.058, 8.61, 19.95], [4.466, 9.819, 17.834], [9.792, 3.186, 23.44], [2.793, 9.907, 22.055], [6.376, 1.869, 19.73], [6.289, 3.183, 23.44], [8.071, 6.112, 20.247], [1.042, 7.14, 23.814], [9.795, 8.435, 23.442], [0.956, 10.148, 18.415], [2.792, 1.935, 21.855], [5.9, 0.933, 17.955], [4.542, 0.521, 22.34], [4.54, 5.769, 22.334], [8.33, 9.304, 17.173], [6.295, 7.181, 21.851], [3.943, 9.065, 16.082], [8.038, 1.888, 23.812], [9.65, 7.548, 19.75], [6.977, 1.282, 13.484], [3.022, 1.897, 19.764], [8.043, 7.138, 23.807], [1.041, 5.774, 22.338], [6.309, 6.815, 19.493], [1.038, 4.335, 23.867], [4.614, 0.665, 20.232], [10.191, 3.836, 19.53], [8.73, 5.15, 16.433], [4.54, 4.329, 23.861], [2.289, 7.645, 16.059], [4.803, 3.127, 19.442], [9.798, 1.937, 21.857], [2.793, 8.433, 23.44], [3.947, 6.622, 15.504], [0.735, 3.943, 17.036], [5.452, 4.412, 14.656], [8.014, 0.704, 20.292], [8.04, 4.33, 23.863], [5.951, 5.574, 17.843], [9.794, 9.907, 22.054], [1.068, 6.072, 20.222], [7.935, 2.757, 18.828], [6.291, 4.654, 22.048], [2.696, 7.399, 19.644], [8.931, 7.775, 16.16], [4.543, 7.136, 23.807], [2.791, 7.184, 21.853], [9.803, 7.186, 21.854], [4.64, 8.328, 19.148], [8.041, 5.769, 22.336], [9.601, 9.392, 18.756], [2.789, 4.657, 22.052], [8.042, 0.519, 22.34], [4.544, 9.578, 23.865], [8.041, 9.579, 23.866], [1.044, 9.583, 23.87], [1.958, 3.154, 15.665], [5.419, 8.162, 15.356], [10.332, 1.43, 18.022], [1.777, 8.987, 14.697], [7.662, 8.093, 18.769], [10.37, 1.445, 11.263], [6.878, 5.054, 15.769], [1.866, 1.187, 15.388], [5.524, 0.495, 13.839], [0.129, 0.24, 13.696], [0.187, 5.006, 12.172], [2.381, 3.728, 19.242], [6.593, 6.704, 15.28], [6.434, 3.343, 12.804], [9.203, 2.878, 16.764], [9.554, 4.036, 13.359], [4.624, 4.703, 12.269], [6.286, 9.043, 16.766], [10.187, 6.453, 18.132], [2.554, 4.375, 14.179], [3.999, 5.378, 14.054], [2.887, 0.64, 18.19], [0.137, 9.95, 16.414], [0.928, 4.786, 18.756]]}, "structure_after_r2SCAN": {"cell_angstrom": [10.5, 10.5, 29.0], "elements": "Si Si Si O O Si O Si O O O O O Si O Si O Si O O O Si O O Si O O O O O Si Si Si O Si Si O Si O O O O Si O Si O O O O O Si Si O O O Si Si O O O Si O O Si O O O O O O O O O O Hf O Hf Hf Hf O O Hf O O O O O O Hf Hf O Hf Hf O O Hf Hf O O Hf Hf Hf O O O Hf O Hf O Hf Hf O O O O O Hf O O Hf O O O O O O O O O O Hf O O O O O Hf O O Hf O O O Hf Ti O O O O Ti O Ti O O O O Y Y Ti O O O O Ti O O Ti", "tags": "01111111100001010101110111110010001100111110011111000000000100001001011121112222112112211221212212122121211122121112112211112121121122212122222111111111111111111111111", "positions_angstrom": [[6.223, 4.49, 6.498], [6.18, 4.577, 9.536], [8.997, 2.133, 10.838], [3.012, 3.147, 11.041], [0.827, 6.958, 15.859], [0.95, 5.69, 10.846], [0.943, 4.832, 9.487], [9.889, 6.905, 16.583], [8.103, 4.883, 13.845], [4.187, 0.811, 5.848], [7.568, 8.087, 5.949], [6.368, 3.982, 8.026], [7.666, 4.291, 5.75], [3.531, 7.374, 11.457], [9.73, 7.758, 7.43], [3.525, 1.68, 11.566], [4.166, 2.169, 8.042], [6.641, 1.972, 16.609], [9.373, 4.705, 7.685], [4.336, 0.915, 10.38], [10.414, 3.465, 14.746], [0.7, 0.45, 12.204], [4.89, 8.663, 6.303], [3.733, 4.103, 16.878], [1.09, 10.758, 15.183], [6.908, 6.028, 9.985], [6.745, 9.07, 10.477], [8.661, 2.963, 12.207], [3.679, 10.112, 8.141], [10.27, 10.38, 7.158], [7.292, 10.285, 9.473], [9.988, 9.17, 8.172], [6.169, 7.696, 6.758], [6.127, 0.39, 8.323], [6.299, 7.564, 9.933], [3.781, 4.561, 10.963], [9.416, 6.224, 5.401], [9.2, 7.764, 5.896], [9.362, 3.214, 9.71], [2.645, 5.869, 11.025], [3.643, 7.267, 13.013], [0.411, 7.161, 10.549], [1.102, 8.623, 10.374], [8.571, 9.499, 8.849], [10.389, 3.931, 8.697], [4.866, 7.366, 10.619], [7.9, 1.023, 10.356], [6.516, 3.488, 10.635], [2.647, 8.514, 10.781], [4.56, 1.882, 12.792], [9.216, 4.729, 6.054], [3.746, 9.859, 6.521], [6.428, 7.874, 8.382], [5.076, 3.48, 5.893], [2.205, 9.547, 5.981], [0.645, 10.102, 5.825], [0.906, 2.618, 6.155], [0.977, 9.071, 8.792], [0.717, 1.18, 5.353], [4.541, 4.837, 9.585], [3.995, 2.358, 6.422], [5.842, 6.102, 6.46], [2.51, 2.918, 6.03], [4.596, 0.791, 8.804], [2.278, 0.797, 12.039], [0.59, 2.769, 7.775], [10.373, 3.712, 5.479], [0.384, 9.53, 11.48], [10.183, 8.895, 5.13], [5.358, 1.43, 15.752], [7.057, 3.53, 16.36], [5.815, 9.468, 14.012], [9.944, 5.27, 22.179], [2.478, 9.226, 17.948], [4.311, 5.265, 18.421], [2.784, 6.696, 18.128], [1.195, 1.136, 22.472], [6.444, 9.044, 23.568], [2.94, 3.797, 23.571], [6.444, 10.518, 22.179], [4.522, 6.564, 20.281], [9.748, 2.513, 19.9], [6.443, 2.545, 21.986], [1.251, 1.516, 20.292], [8.102, 1.249, 16.526], [4.692, 2.501, 23.944], [1.193, 2.506, 23.944], [1.25, 9.202, 20.093], [4.589, 10.37, 17.878], [9.943, 3.799, 23.571], [2.945, 10.52, 22.185], [6.521, 2.435, 19.85], [6.44, 3.796, 23.57], [8.223, 6.712, 20.387], [1.194, 7.754, 23.944], [9.946, 9.048, 23.573], [1.127, 10.696, 18.564], [2.944, 2.548, 21.985], [6.042, 1.478, 18.083], [4.693, 1.134, 22.47], [4.691, 6.382, 22.464], [8.562, 9.817, 17.257], [6.446, 7.794, 21.982], [4.164, 9.378, 16.218], [8.189, 2.501, 23.942], [9.797, 8.055, 19.853], [7.005, 1.577, 13.692], [3.183, 2.494, 19.893], [8.194, 7.751, 23.938], [1.193, 6.387, 22.468], [6.443, 7.466, 19.658], [1.189, 4.948, 23.997], [4.768, 1.286, 20.376], [10.328, 4.396, 19.643], [8.929, 5.583, 16.331], [4.692, 4.942, 23.992], [2.505, 8.022, 16.251], [4.969, 3.72, 19.564], [9.949, 2.55, 21.987], [2.944, 9.046, 23.571], [4.105, 6.976, 15.521], [0.886, 4.411, 17.138], [5.603, 4.744, 14.561], [8.165, 1.293, 20.42], [8.192, 4.943, 23.993], [6.024, 6.263, 18.116], [9.946, 10.52, 22.184], [1.197, 6.658, 20.302], [8.092, 3.29, 18.898], [6.442, 5.268, 22.179], [2.858, 7.987, 19.774], [9.043, 8.233, 16.247], [4.695, 7.749, 23.937], [2.942, 7.797, 21.984], [9.954, 7.8, 21.985], [4.788, 8.964, 19.268], [8.192, 6.382, 22.466], [9.798, 9.89, 18.863], [2.94, 5.27, 22.182], [8.193, 1.132, 22.471], [4.696, 10.191, 23.996], [8.192, 10.192, 23.996], [1.196, 10.196, 24.001], [2.15, 3.574, 15.86], [5.676, 8.515, 15.532], [10.471, 1.944, 18.155], [1.947, 9.416, 14.944], [7.838, 8.673, 18.894], [10.414, 1.472, 11.246], [7.176, 5.342, 15.46], [1.968, 1.613, 15.481], [5.552, 0.781, 14.022], [0.27, 0.503, 13.751], [0.298, 5.007, 12.117], [2.536, 4.333, 19.379], [6.767, 7.023, 15.262], [6.462, 3.532, 12.78], [9.34, 3.338, 16.888], [9.668, 4.108, 13.313], [4.643, 4.874, 12.264], [6.508, 9.519, 16.835], [10.261, 6.909, 18.206], [2.651, 4.72, 14.304], [4.092, 5.722, 14.106], [3.055, 1.226, 18.31], [0.173, 10.471, 16.512], [1.058, 5.334, 18.854]]}, "run_times": ["melt and quench of 2 cells with the learned potential PET-MAD, 64 runs (167 atoms): 3,027 to 7,310 s each on 4 vCPUs (AMD EPYC, Intel Xeon).", "r²SCAN relaxation, 128 runs (167 atoms): 113 to 884 s each on 16 vCPUs (AMD EPYC, Intel Xeon).", "HSE06 single point, 4 runs (167 atoms): 478 to 940 s each on 16 vCPUs (AMD EPYC, Intel Xeon)."]}